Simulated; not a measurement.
{"formula": "Tl2PuSnS4", "space_group": "P2/m", "property": "band gap", "method": {"name": "HSE06, without phonons or spin–orbit coupling", "program": "dft", "known_error": "In our tests HSE06 left no gap in two magnets that are measured to have one of about 1 eV or more."}, "notes": ["The calculation keeps the crystal's symmetry, so it could miss a gap that needs orbitals or charges to order, or atoms to pair.", "The remaining notes are on the crystal's structure and ground state.", "A partly filled 5f shell has several states in r²SCAN, and a calculation can end in one that is up to 0.1 eV per atom above the lowest, with another gap and another ranking of the magnetic orders.", "r²SCAN puts the filled 5f levels of plutonium too high and the empty ones too low, which can close a gap.", "r²SCAN+rVV10 can give a metal moments that are too large, or that the real one lacks, and can choose the wrong order."], "caution": "Some of these results are doubtful; see the notes after them.", "values": {"band_gap_eV": 0.0}, "structure": {"cell": {"a": 7.138, "b": 4.053, "c": 7.618, "beta": 107.59}, "sites": [["Tl", "1a", 0, 0, 0], ["Tl", "1e", 0.5, 0.5, 0], ["Pu", "1f", 0, 0.5, 0.5], ["Sn", "1g", 0.5, 0, 0.5], ["S", "2m", 0.2264, 0, 0.6998], ["S", "2n", 0.2523, 0.5, 0.2978]], "relaxed_in": "r²SCAN+rVV10", "starting_structure": "a calculated one from the Alexandria database"}, "ground_state": {"method": "r²SCAN+rVV10", "program": "dft", "energy_above_hull_meV_per_atom": 44, "band_gap_eV": 0.0, "band_gap_with_spin_orbit_eV": 0.0, "magnetic_order": "antiferromagnetic"}, "notes_on_the_results": {"notes": ["The valence and conduction bands overlap, by at least 0.40 eV.", "HSE06's state is the lower of two that were found with the d or f orbitals filled differently, by 4 meV per atom.", "The remaining notes are on the crystal's structure and ground state.", "The ground state's moments on plutonium are the spins alone, without the orbital moments that spin–orbit coupling brings. The real moments on plutonium, and their order, may be quite different, or they may vanish.", "Against the structure on which the magnetic orders were first compared, the lowest one's relaxation strains the crystal by up to 1.7% and shifts atoms by up to 0.06 Å.", "Spin–orbit coupling takes the ground state's density of states at the Fermi level from 0.23 to 0.28 per eV per atom."]}, "run_times": {"this_property": ["HSE06 single point with band energies, 4 runs (16 atoms, 48 k-points, bands at 8 k-points, spin-polarised): 16 to 45 min each on 32 vCPUs (Intel Xeon), summing to 1.7 h.", "PBEsol+U single point, 3 runs (16 atoms, 6 k-points, spin-polarised): 19 to 31 s each on 4 vCPUs (Intel Xeon), summing to 77 s.", "PBEsol+U search for the lowest filling of the orbitals (16 atoms, 6 k-points, spin-polarised, light settings): 3.0 min on 4 vCPUs (Intel Xeon).", "Together these used 55 vCPU-hours."]}}